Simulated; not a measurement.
{"formula": "Fr3Mn2Cl7", "space_group": "I4/mmm", "property": "magnetic ground state among collinear orders", "method": {"name": "r²SCAN+U+rVV10 (U = 1.7 eV on Mn)", "program": "dft", "known_error": "On oxides and halides with a U in our tests, it told rightly whether a magnet has a net moment or is an antiferromagnet in 158 of 184, missed measured ordered moments by 0.3 μB on average, and gave an order to 10 of 11 that really have none."}, "notes": ["The moments are spins alone, and a site's is that within a sphere whose radius is about 0.4 of its atom's shortest bond.", "The values with spin–orbit coupling rest on a further run, with no atom moved and the spins started along c. All the others leave it out.", "Nearly all the compounds of Fr from which the hull is built are copies of like elements' compounds, so a missing competing phase is likelier than usual.", "In our tests on five chlorides and bromides, the gap in r²SCAN with a U was up to 1.5 eV too narrow."], "caution": "Some of these results are doubtful; see the notes after them.", "structure": {"cell": {"a": 5.141, "c": 27.34}, "sites": [["Fr", "2a", 0, 0, 0], ["Fr", "4e", 0, 0, 0.1839], ["Mn", "4e", 0, 0, 0.4055], ["Cl", "2b", 0, 0, 0.5], ["Cl", "4e", 0, 0, 0.3138], ["Cl", "8g", 0, 0.5, 0.0931]], "relaxed_in": "r²SCAN+U+rVV10 (U = 1.7 eV on Mn)", "starting_structure": "a guess, made by putting other elements into another crystal's structure, with its cell estimated from like compounds, by learned potentials and a fit to DFT's volumes"}, "values": {"magnetic_order": "antiferromagnetic", "kind_of_order_is_decided_in_this_method": true, "net_moment_μB_per_formula_unit": 0.0, "site_moments_μB": {"Mn": [4.47, -4.47]}, "with_spin_orbit": {"sizes_of_spin_moments_μB": {"Mn": 4.47}}, "without_it_on_the_same_k_points": {"sizes_of_spin_moments_μB": {"Mn": 4.47}}, "list_of_orders": [{"order": "the ground state's order (spins opposed in all of the Mn–Mn pairs at 5.14 Å, all at 5.16 Å and half at 9.25 Å)", "energy_meV_per_magnetic_atom": -27}, {"order": "spins opposed in all of the Mn–Mn pairs at 5.14 Å, none at 5.16 Å and half at 9.25 Å", "energy_meV_per_magnetic_atom": -24}, {"order": "spins opposed in half of the Mn–Mn pairs at 5.14 Å, all at 5.16 Å and half at 9.25 Å", "energy_meV_per_magnetic_atom": -17.1}, {"order": "spins opposed in half of the Mn–Mn pairs at 5.14 Å, none at 5.16 Å and half at 9.25 Å", "energy_meV_per_magnetic_atom": -13.0}, {"order": "parallel spins", "energy_meV_per_magnetic_atom": 0}]}, "ground_state": {"method": "r²SCAN+U+rVV10", "program": "dft", "energy_above_hull_meV_per_atom": 6}, "notes_on_the_results": {"notes": ["By their coarse meshes of k-points, the list's energies can be several meV off.", "Spins are opposed in all of the Mn–Mn pairs at 5.14 Å and in all at 5.16 Å. The pairs that Cl bridges at over 140° are Mn–Cl–Mn at 5.14 Å (178°) and 5.16 Å (180°), all opposed.", "This is the lowest state found from eight collinear starts. The list's distances and energies, per Mn, are from rougher runs with fewer k-points, on the structure relaxed from parallel spins. With the full k-points, and relaxed only where that promised a gain, this state lies 27 meV per Mn below parallel spins. Relaxing this order promised next to no gain, so its structure is the one to which the parallel start relaxed. The list leaves out further states, from −5.5 up."]}}